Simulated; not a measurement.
{"formula": "C9H4OF4", "space_group": "P1", "property": "Bader charges", "method": {"name": "r²SCAN+rVV10, with Bader's analysis of an all-electron density by linearised augmented plane waves (LAPW), on the structure that was relaxed by PAW", "program": "dft", "known_error": "We give no figure for the error by LAPW, which is used since the crystal has a C–C bond under 1.3 Å. How the electrons of a short C–C bond, triple or double, are divided between its two carbons is sensitive to the method and the basis, so those carbons' own charges are less sure than an element's mean."}, "notes": ["Sites are numbered by element in the order of the structure's list, and are given only where an element's atoms differ by 0.05 e or more.", "A Bader charge is not an oxidation state: in a salt it's usually smaller, and in an alloy it also counts how the atoms share the space.", "Our own script averages the atoms' charges, and gives any maximum of the density on a bond between two like atoms of a non-metal or metalloid to those atoms.", "The remaining notes are on the crystal's structure and ground state.", "In a crystal of molecules, the gap in r²SCAN+rVV10 was typically 35 to 45% narrower than by G₀W₀ in our tests."], "structure": {"cell": {"a": 3.805, "b": 6.165, "c": 8.164, "alpha": 104.58, "beta": 91.89, "gamma": 91.63}, "sites": [["C", "1a", 0, 0, 0], ["C", "1a", 0.0043, 0.955, 0.7022], ["C", "1a", 0.0075, 0.339, 0.2278], ["C", "1a", 0.1918, 0.8995, 0.1078], ["C", "1a", 0.2, 0.2396, 0.3367], ["C", "1a", 0.2857, 0.0157, 0.2721], ["C", "1a", 0.3152, 0.3607, 0.501], ["C", "1a", 0.4237, 0.4636, 0.6399], ["C", "1a", 0.91, 0.2226, 0.0639], ["H", "1a", 0.2893, 0.9812, 0.7106], ["H", "1a", 0.5225, 0.5581, 0.7615], ["H", "1a", 0.9266, 0.8214, 0.5911], ["H", "1a", 0.8777, 0.1099, 0.6978], ["O", "1a", 0.8927, 0.8748, 0.8452], ["F", "1a", 0.2936, 0.6897, 0.0495], ["F", "1a", 0.4729, 0.9135, 0.3693], ["F", "1a", 0.7155, 0.3226, 0.9669], ["F", "1a", 0.9071, 0.5489, 0.2838]], "relaxed_in": "r²SCAN+rVV10", "starting_structure": "a measured one from the Crystallography Open Database"}, "values": {"mean_charges_e": {"C": 0.38, "H": 0.09, "O": -1.14, "F": -0.67}, "charges_of_unlike_sites_e": {"C1": 0.68, "C2": 0.46, "C3": 0.63, "C4": 0.61, "C5": 0.13, "C6": 0.62, "C7": -0.32, "C8": 0.04, "C9": 0.6, "H1": 0.04, "H2": 0.22, "H3": 0.06, "H4": 0.04}, "mean_basin_volumes_Å3": {"C": 9.8, "H": 5.9, "O": 13.5, "F": 14.8}}, "ground_state": {"method": "r²SCAN+rVV10", "program": "dft", "energy_above_hull_meV_per_atom": 479, "magnetic_order": "none"}, "notes_on_the_results": {"notes": ["The remaining notes are on the crystal's structure and ground state.", "Its volume ends 7% smaller than in the measured structure from which it began. The calculation leaves out thermal and zero-point expansion."]}, "run_times": {"this_property": ["r²SCAN+rVV10 all-electron LAPW single point with Bader charges (18 atoms, 216 k-points): 2.3 min on 16 vCPUs (Intel Xeon)."]}}